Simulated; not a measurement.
{"formula": "BaIn2O4", "space_group": "P2_1/c", "property": "point defect", "of": {"defect": "In vacancy", "site": ["In", "4e", 0.4445, 0.2462, 0.4462]}, "method": {"name": "r²SCAN supercell at one k-point, searched from several starting structures in PBEsol, corrected for its size, and set against HSE06's band edges, with the energies of the states that are stable or nearly so from a larger supercell of 224 atoms", "program": "VASP 6.6.1, with our DFT code for the band edges and the permittivity, and pydefect 0.10.1 for the correction", "known_error": "This sort of defect wasn't checked systematically, but donors' levels deeper than 0.1 eV were 0.4 eV from measured ones on average, and anion vacancies' 0.6 eV; formation energies were 0.5 eV off for Schottky and Frenkel pairs, nearly all in halides, and a like calculation of neutral oxygen vacancies was 0.8 eV off; those tests had no larger supercell."}, "notes": ["At a charge of −1 or above, the vacancy's holes can bond the anions around it in many ways. So further starting structures brought those anions together, or moved one towards the empty site. The most promising new structures, if any, were also relaxed in r²SCAN, and count where it finds them clearly lower. A still lower one isn't ruled out.", "The remaining notes are on the crystal's structure and ground state.", "The gap of an oxide of Zn, Cd, In or tetravalent Sn in r²SCAN is often half the real one."], "caution": "Some of these results are doubtful; see the notes after them.", "structure": {"cell": {"a": 10.424, "b": 5.847, "c": 14.478, "beta": 110.06}, "sites": [["Ba", "4e", 0.0799, 0.2438, 0.4384], ["Ba", "4e", 0.2461, 0.7436, 0.3092], ["In", "4e", 0.0821, 0.2433, 0.1864], ["In", "4e", 0.2729, 0.7496, 0.5701], ["In", "4e", 0.3784, 0.2457, 0.6929], ["In", "4e", 0.4445, 0.2462, 0.4462], ["O", "4e", 0.0089, 0.0175, 0.2677], ["O", "4e", 0.0914, 0.6948, 0.4463], ["O", "4e", 0.1881, 0.0419, 0.6149], ["O", "4e", 0.2155, 0.5069, 0.6543], ["O", "4e", 0.2833, 0.2025, 0.8168], ["O", "4e", 0.367, 0.5755, 0.9803], ["O", "4e", 0.419, 0.0523, 0.065], ["O", "4e", 0.4614, 0.5958, 0.1917]], "relaxed_in": "r²SCAN", "starting_structure": "a calculated one from the Materials Project"}, "values": {"host_band_gap_eV": 2.71, "stable_charges": null, "transition_levels": [{"charges": "+3/+2", "above_valence_band_eV": 0.36, "below_conduction_band_eV": 2.35}, {"charges": "+2/+1", "above_valence_band_eV": 0.63, "below_conduction_band_eV": 2.08}, {"charges": "+1/0", "above_valence_band_eV": 0.88, "below_conduction_band_eV": 1.83}, {"charges": "0/-1", "above_valence_band_eV": null, "below_conduction_band_eV": null}, {"charges": "-1/-3", "above_valence_band_eV": null, "below_conduction_band_eV": null}], "formation_energy_with_fermi_level_at_valence_band_top_eV": {"+3": 1.69, "+2": 2.05, "+1": 2.68, "0": 3.55, "-1": null, "-3": 7.57}, "formation_energy_with_fermi_level_in_mid_gap_eV": null, "growth_for_these_energies": {"favours_the_defect": "most", "chemical_potentials_from_elements_at_0_K_eV": {"In": -2.98}, "in_equilibrium_with": ["O₂ gas at 1000 K and 1 bar", "solid In₂O₃ from the Materials Project"]}, "opposite_growth": {"chemical_potentials_from_elements_at_0_K_eV": {"In": -0.03}, "in_equilibrium_with": ["solid In₂O₃ from the Materials Project", "solid InO from Alexandria"], "adds_to_formation_energy_eV": 2.95}, "unpaired_electrons": {"+3": 0, "+2": 1, "+1": 0, "0": 1, "-1": 0, "-3": 0}}, "ground_state": {"method": "r²SCAN", "program": "our DFT code", "energy_above_hull_meV_per_atom": 20, "magnetic_order": "none"}, "notes_on_the_results": {"notes": ["Charges from +3 to −3 were calculated, in a supercell of 112 atoms whose images lie 11.7 Å apart. There, at one mean-value k-point, away from Γ, VASP relaxed 201 defect structures with PBEsol, and then, with r²SCAN, the best at each charge that the defect held. A relaxation stops, often at its first step in the second functional, once it is predicted to gain under 4 meV more in the first or 8 meV in the second, and that gain is counted. One that runs out of steps may have up to 50 meV left. The size correction (after Kumagai and Oba) uses a static permittivity of 16 to 33 by axis. Each of three sites of In had its own search through the charges. The numbers here are for the site In4, on which the defect costs least in r²SCAN, to within 0.1 eV, in mid-gap. Of the four sites that In has, only three were calculated.", "Aligned by the mean electrostatic potential, HSE06's valence-band top lies 0.72 eV below r²SCAN's, and its conduction-band bottom 0.16 eV above r²SCAN's, whose gap is 1.83 eV with the supercell's settings. Unless it is said below, a deep level stays put while those edges move, so its depth changes by that edge's shift.", "With r²SCAN, VASP also relaxed the states that are stable or nearly so in a larger supercell, of 224 atoms whose images lie 14.7 Å apart, and corrected them likewise. That changed their energies by +0.01 eV at +3, +0.01 eV at +2, +0.02 eV at +1, +0.06 eV at 0, +0.01 eV at −1, 0.00 eV at −2 with the hole trapped and 0.00 eV at −3. The results include those changes, while the structures, the relaxation that follows a capture and any other state's energy are the first cell's. Counting from the valence-band top, the first cell alone gave (+3/+2) at 0.35 eV; (+2/+1) at 0.62 eV; (+1/0) at 0.83 eV; (0/−3) at 1.36 eV. Not all of that is settled.", "At a charge of −3, its 5 nearest O (at first 2.06 to 2.33 Å away) move by 0.1 to 0.6 Å outwards. At a charge of 0, with one unpaired electron and 73% of the atoms' spin on two O, one O atom nearby moves 3.7 Å, into the empty site, and then has 1 O at 1.37 Å. At a charge of +1, one O atom nearby moves 2.2 Å, into the empty site, and then has 2 O at 1.45 to 1.50 Å. At a charge of +2, with one unpaired electron and 82% of the atoms' spin on four O, one O atom nearby moves 2.2 Å, into the empty site, and then has 2 O at 1.37 to 1.41 Å. At a charge of +3, one O atom nearby moves 2.2 Å, into the empty site, and then has 2 O at 1.42 to 1.52 Å, while one other O atom moves 1.2 Å towards the site, and 4 atoms have between them formed 3 O–O bonds of 1.42 to 1.52 Å.", "At a charge of −1 it or the atoms near it can rearrange, but the best such structure that was found misses being stable by 0.31 eV where it comes nearest: one O atom nearby moves 3.4 Å, into the empty site, and then has 1 O at 1.51 Å.", "The following capture's numbers are only for information, and aren't settled, since one of its two states is never stable. At a charge of −2 the defect can capture an electron from the conduction-band bottom, which frees 1.42 eV. The atoms then move, by 4.3 amu^½ Å in mass-weighted distance, and give 0.98 eV to phonons, so the emission peaks at 0.44 eV. Of that relaxation, 0.26 eV is the correction for the cell's size, mostly for the ions' polarisation beyond it. The motion and its forces are only those within the cell. By the forces that set off that motion, the phonons' mean energy is 41 meV, and so the Huang–Rhys factor is 24. That makes the band 0.47 eV wide at half its height in the cold, and 0.58 eV at 300 K. The two states' parabolas cross 0.05 eV up, which is the classical barrier to capture without light. Any error in HSE06's gap passes into these energies. This capture is at the level (−2/−3), 1.29 eV above the valence-band top and 1.42 eV below the conduction-band bottom. That isn't among the levels above, since the state at a charge of −2 misses being stable by 0.05 eV where it comes nearest. In that state the hole traps itself. 76% of its orbital is on one O, with 10% on another O nearby. The first O's 2 bonds to In, of 2.16 Å, lengthen by between 0.09 and 0.12 Å, and its 3 bonds to Ba, of 2.61 to 3.13 Å, lengthen by between 0.02 and 0.28 Å. The O moves 0.18 Å relative to those neighbours.", "The levels on the other sites are only for information, and are from r²SCAN's energies in the first supercell, counted from HSE06's valence-band top. On In2 it costs 0.38 eV more in mid-gap, and has (+3/+2) at 0.37 eV; (+2/+1) at 0.79 eV; (+1/0) at 1.23 eV; (0/−3) at 1.54 eV. On In1 it costs 0.73 eV more in mid-gap, and has (+3/+2) at 0.23 eV; (+2/+1) at 0.81 eV; (+1/−2) at 1.46 eV; (−2/−3) at 1.62 eV. Another site is within 0.1 eV of the cheapest somewhere in the gap, and its donor level may differ from the reported site's by over 0.25 eV, so the real crystal may have both sites' levels.", "The closed shell at a charge of −1 came out unstable beside a stable open one, from whose structure it wasn't started. So a lower form or spin of it may have been missed, and its energy and levels aren't settled. That charge may be the lowest in mid-gap, so the energy there isn't settled.", "These numbers aren't settled, and are only for information. The charges that came out stable are +3, +2, +1, 0 and −3. With the Fermi level at the valence-band top, the formation energy came out at 5.20 eV at a charge of −1. Counted from the valence-band top, the runs put the level (0/−3) at 1.34 eV. In mid-gap the formation energy came out at 3.51 eV.", "With the Fermi level at the valence-band top, the formation energy is 6.28 eV at a charge of −2. By these runs that charge is never stable.", "O₂ is taken as no richer than at 1000 K and 1 bar, and all else is at 0 K. With the Fermi level less than 0.18 eV below the conduction-band bottom its energy is below zero, so it would form until it had pushed the Fermi level back.", "The level (+3/+2) lies inside r²SCAN's own valence band, and would leave the gap if it moved with that edge to HSE06's. The level (+2/+1) lies inside r²SCAN's own valence band, and would leave the gap if it moved with that edge to HSE06's. By this method, the last hole at a charge of +3 is bound hardly more deeply, if at all, than one that traps itself in the perfect crystal, which gains 0.39 eV with its self-interaction avoided. So it may belong or pass to the host, and that charge may not be stable. Only the nearest neighbours are listed, so longer bonds may be left out. An element's sites are numbered in the order in which the structure lists them. HSE06 often makes so wide a gap too narrow, by a few tenths of an eV or, in the widest, by over 2 eV, so levels may lie further from one edge or both than is given, and one just inside the true gap may be missed. The edges' error also passes into the formation energies of charged states, and of those with a shallow or localised carrier.", "The remaining notes are on the crystal's structure and ground state.", "The crystal lies 20 meV per atom above another structure of this formula, one from OQMD in space group P2_1/m."]}, "run_times": {"this_property": ["Our DFT code, r²SCAN single point (56 atoms, 12 k-points): 59 s on 4 vCPUs (Intel Xeon Platinum 8124M).", "Our DFT code, HSE06 single point with band energies (56 atoms, 12 k-points, bands at 7 k-points): 13 min on 32 vCPUs (Intel Xeon).", "Our DFT code, r²SCAN single point with band energies (56 atoms, 30 k-points, bands at 4 k-points): 38 s on 4 vCPUs (Intel Xeon 6975P-C).", "Our DFT code, r²SCAN DFPT Γ-point phonons, permittivity and Born charges with their ground state (56 atoms, 18 k-points, further k-points of its own for the field's response): 10 min on 16 vCPUs (AMD EPYC).", "pydefect, finite-size charge corrections, 242 runs: 2 to 11 s each on 4 vCPUs, summing to 12 min.", "Its runs, timed or not, include those on the perfect crystal, and any on an element, but not those behind its hull of competing phases."]}}